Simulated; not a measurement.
{"formula": "RhRuO4", "space_group": "I4_1md", "property": "Bader charges", "method": {"name": "r²SCAN, with Bader's analysis of the density", "program": "our DFT code", "known_error": "In our tests on over 100 crystals, our DFT code's and VASP's mean charges of an element differed by 0.01 e in the median, and by about 0.3 e at most, in perchlorates, where our DFT code's match a calculation with all the electrons."}, "notes": ["A Bader charge is not an oxidation state: in a salt it's usually smaller, and in an alloy it also counts how the atoms share the space.", "Our own script averages the atoms' charges, and gives any maximum of the density on a bond between two like atoms of a non-metal or metalloid to those atoms.", "Electrons between the atoms, as in an electride, count as an atom's unless the density has a maximum there.", "The remaining notes are on the crystal's structure and ground state.", "Without a U, r²SCAN can turn an insulating oxide or halide with moments into a metal.", "r²SCAN can give a metal moments that are too large, or that the real one lacks, and can choose the wrong order."], "caution": "The crystal's structure or ground state is in some doubt; see the notes after the results.", "structure": {"cell": {"a": 6.355, "c": 6.189}, "sites": [["Rh", "4a", 0, 0, 0], ["Ru", "4a", 0, 0, 0.4993], ["O", "8b", 0, 0.192, 0.2526], ["O", "8b", 0, 0.195, 0.7466]], "relaxed_in": "r²SCAN", "starting_structure": "a calculated one from the Alexandria database"}, "values": {"mean_charges_e": {"Rh": 1.64, "Ru": 1.95, "O": -0.9}, "mean_basin_volumes_Å3": {"Rh": 10.9, "Ru": 10.4, "O": 10.3}}, "ground_state": {"method": "r²SCAN", "program": "our DFT code", "energy_above_hull_meV_per_atom": 7, "magnetic_order": "antiferromagnetic"}, "notes_on_the_results": {"notes": ["The remaining notes are on the crystal's structure and ground state.", "The crystal lies 7 meV per atom above another structure of this formula, one from OQMD in space group Cmmm.", "The ground state leaves out spin–orbit coupling, which is strong on Ru, and can change or remove the moments, and with them the order and any gap."]}, "run_times": {"this_property": ["Our DFT code, r²SCAN single point with Bader charges (12 atoms, 9×9×9 k-mesh, spin-polarised): 56 s on 16 vCPUs (AMD EPYC)."]}}